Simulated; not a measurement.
{"step": "AlH2(EtCp)* → AlH2* + (EtCp)*", "abbreviations": {"EtCp": "ethylcyclopentadienyl, C7H9"}, "face": "NiAl(100)", "about": "Part of a network of reactions for the thermal atomic layer deposition of NiAl on itself. The slab was cut from the crystal at rev-vdW-DF2's lattice (a = 2.881 Å), and is 8.6 Å thick, with its lowest 57% of atoms held and Al outermost. In rev-vdW-DF2 its surface energy is 26% above that of the lowest face that was tried, (110), at chemical potentials midway between those of the film's equilibria with its two neighbouring solids. In rev-vdW-DF2's tests of this slab with Cl, CO and an adatom, a finer k-mesh than the energies' moved an energy of adsorption by up to 0.02 eV (1.4%), a wider cell (where the site was the same) by 0.007 eV (0.4%), and more held layers by 0.03 eV (1.9%), where the percentages are of those energies' mean size.", "method": "Plane-wave PAW DFT in our DFT code. rev-vdW-DF2 made the structures and vibrations, from starts that learned potentials proposed, and r²SCAN+rVV10, optB88-vdW and RPBE are single points on those structures. optB88-vdW is close kin to rev-vdW-DF2, so their agreement shows little, and RPBE has no dispersion, so it binds large fragments too weakly. A star marks what is adsorbed. Each fragment is alone in its cell on a clean face, where a film that grows is crowded and rough. Energies are electronic, with no zero-point energy unless they say so. The slab is Al48Ni36, with its lowest 48 atoms held, in a cell of 1.00 nm² by 25 Å, with a dipole correction. Its k-mesh is 2×2 shifted for structures and 3×3 shifted for energies, which are extrapolated from a Gaussian smearing of 0.2 eV. Each energy had a search for lower electronic states. rev-vdW-DF2's also tested for a magnet, and the other methods have spin only where it found one. Wavenumbers are with the slab held still, so by the reduced mass the stretch of a bond to one of its atoms is too low, by up to about half where that atom is much the lighter. Reactants and products are each at their lowest found, and apart, from runs that aren't among those timed here. Free molecules and solids were relaxed in rev-vdW-DF2 too, in cells and meshes of their own, and each method has one cutoff for them and the slab. Atoms count as bonded within 1.22 times the sum of their covalent radii plus 0.1 Å, and hollows of different stacking aren't told apart.", "search": "The learned potential PET-MAD began 32 scans, and refined the lowest, which it also tried at 24 other places. Another learned potential climbed from 32 copies of the lowest tops. A second search began from a low pose of AlH2(EtCp)* that DFT had relaxed. DFT tried 5 of the lowest paths, and a lower one may exist. Moves between sites and conformers are taken to be faster than the step. One calculator jumped between all these structures, which is the likely cause of any warning on its trajectory's energy.", "known_errors": ["Against 15 barriers of small molecules on Ru, Rh, Ir and NiAl, derived from measurements (three are those of functionals that match molecular beams, one of them RPBE), the mean absolute error was 0.41 eV (46% of the mean size) in rev-vdW-DF2, 0.50 (55%) in r²SCAN+rVV10, 0.35 (39%) in optB88-vdW and 0.16 (18%) in RPBE. On average rev-vdW-DF2 put the 7 from the gas 0.56 eV (77%) too low, the 5 splittings on the surface 0.29 eV (31%) too low and the 3 recombinations 0.28 eV (22%) too high. In rev-vdW-DF2, 29 differences between them of over 0.2 eV (0.87 on average) were 58% off, and 86% had the right sign. So rev-vdW-DF2 missed our pass mark (0.2 eV and 25%, with differences under 50% off and 85% right in sign). RPBE met it. Trends between faces are barely tested. No measured case had a halogen, a precursor or a large ligand, or was on Mo or a silicide.", "In all 26 whole reactions that were checked against tabulated enthalpies (of metal halides, carbonyls and RuO₄), all four methods put the way from the gaseous precursor to the film too far uphill, by a mean 1.6 to 1.9 eV a molecule (47% to 57% of the mean size). Their spread doesn't show this error, and how it's shared among the steps is unknown.", "A random 162 steps were searched again on PET-MAD alone, about three times as hard and from another seed. In rev-vdW-DF2 its top was over 0.1 eV lower (about 14% of a typical barrier) in 24, and that much higher in 11. Only 10 of the lower ones were converged saddles that lead to the products, and those were at most 0.5 eV lower.", "As a test of the program alone, VASP made r²SCAN+rVV10 single points on the same structures for 1099 steps of smaller fragments without spin. Its barriers differed from our DFT code's by a mean 0.004 eV (0.6% of their mean size), and by at most 0.03."], "outcome": "On the lowest proposed path DFT found no saddle, and its start relaxed straight to the products. The top is no stationary point: DFT relaxed it with its reacting coordinates held where PET-MAD's path was highest, and with springs on any other bond within the adsorbate that was about to part.", "reaction_energy_eV": {"rev-vdW-DF2": -0.55, "r²SCAN+rVV10": -0.53, "optB88-vdW": -0.56, "RPBE": -0.83, "range": "0.30 eV, 49% of their mean size (0.03 eV without RPBE)", "signs": "agree"}, "in_rev-vdW-DF2": {"apart": {"AlH2(EtCp)*": "Al to 4 Al and 1 Ni; C to 1 Al (×4); H to 1 Al (×2)", "AlH2*": "Al to 4 Al; H to 1 Al", "(EtCp)*": "C to 1 Al (×4)"}, "along_the_path": {"top": {"eV_against_the_top_on_the_structures_mesh": 0.0, "parting_Al1–C14_Å": 2.64, "bonded": "Al to 3 Al; C to 1 Al (×4); H to 1 Al"}, "after": {"eV_against_the_top_on_the_structures_mesh": -0.74, "parting_Al1–C14_Å": 5.1, "bonded": "Al to 4 Al; C to 1 Al (×4); H to 1 Al"}}, "at_the_top": {"bonds_to_the_slab_Å": {"Al1–Al(s)": [2.51, 2.9, 3.06], "C10–Al(s)": [2.38], "C12–Al(s)": [2.04], "C14–Al(s)": [2.07], "C16–Al(s)": [2.1], "H19–Al(s)": [1.73]}, "own_bonds_Å": {"C2–C6": 1.52, "C6–C9": 1.5, "C9–C10": 1.39, "C10–C12": 1.51, "C12–C14": 1.58, "C9–C16": 1.46, "C14–C16": 1.57, "Al1–H18": 1.6, "Al1–H19": 1.79}, "bader_charge_e": -2.76, "bader_charges_e": {"Al1": 0.96, "C2": 0.02, "C6": 0.04, "C9": -0.06, "C10": -0.33, "C12": -0.62, "C14": -0.7, "C16": -0.52}, "work_function_eV": {"clean": 4.22, "with_it": 3.79}, "largest_move_of_a_slab_atom_Å": 0.15, "wavenumbers_cm-1": "56 65 87 116 131 145 164 197 231 254 288 322 407 439 443 498 533 549 566 595 684 741 771 800 848 866 929 937 962 987 1037 1040 1055 1076 1106 1178 1191 1213 1236 1268 1343 1364 1382 1412 1440 1445 1474 1822 2832 2834 2850 2920 2927 2983 2992 3020 3077", "structure_Å": "Al1 0.00 0.00 2.07; C2 -4.43 5.29 3.53; H3 -3.59 5.30 4.24; H4 -5.29 5.77 4.02; H5 -4.16 5.93 2.67; C6 -4.77 3.87 3.09; H7 -5.66 3.88 2.43; H8 -5.09 3.27 3.96; C9 -3.67 3.11 2.43; C10 -2.39 3.58 2.18; H11 -2.02 4.53 2.56; C12 -1.44 2.44 1.86; H13 -0.65 2.40 2.64; C14 -2.37 1.15 1.88; H15 -2.20 0.57 2.81; C16 -3.83 1.73 1.99; H17 -4.51 1.12 2.60; H18 -0.06 0.20 3.66; H19 1.38 1.08 1.68; Al(s) 0.08 -1.42 0.00; Al(s) 1.70 1.06 -0.02; Al(s) -2.26 0.25 0.02; Al(s) -3.06 4.26 0.01; Al(s) -0.70 2.67 -0.02; Al(s) -4.66 1.83 0.07"}}, "notes": ["Another path has a saddle in rev-vdW-DF2, at +0.41 eV from this top.", "No barrier was sought between the gas and its adsorbed state."], "notes_on_the_results": {"doubts": ["AlH2(EtCp)* has a ring that lies on the slab, and holds its Al by only one carbon, so it's well on the way to splitting."]}, "run_times": ["a search for a fragment's poses with the learned potential PET-MAD (103 atoms): 1,405 s on 16 vCPUs (Intel Xeon).", "a search for a step's saddles with the learned potential PET-MAD, 2 runs (103 atoms): 1,098 to 1,751 s each on 16 vCPUs (AMD EPYC, Intel Xeon).", "rev-vdW-DF2 search for a saddle and its ends in our DFT code, with the learned potential PET-MAD choosing the steps, 3 runs (103 atoms): 341 to 1,595 s each on 16 vCPUs (AMD EPYC, Intel Xeon).", "rev-vdW-DF2 relaxation of a slab in our DFT code (84 atoms): 53 s on 16 vCPUs (Intel Xeon).", "rev-vdW-DF2 single point on a slab in our DFT code, with a search for lower electronic states, 3 runs (84 to 103 atoms): 25 to 516 s each on 16 vCPUs (AMD EPYC, Intel Xeon).", "r²SCAN+rVV10 single point on a slab in our DFT code, with a search for lower electronic states, 2 runs (84 to 103 atoms): 178 to 214 s each on 16 vCPUs (Intel Xeon).", "optB88-vdW single point on a slab in our DFT code, with a search for lower electronic states, 2 runs (84 to 103 atoms): 37 to 57 s each on 16 vCPUs (AMD EPYC, Intel Xeon).", "RPBE single point on a slab in our DFT code, with a search for lower electronic states, 2 runs (84 to 103 atoms): 48 to 58 s each on 16 vCPUs (Intel Xeon).", "searches for saddles and their ends with a learned potential, and not DFT (103 atoms): 28 s on one shared H100.", "rev-vdW-DF2 force constants of an adsorbate by finite differences in our DFT code, 4 runs (103 atoms): 567 to 859 s each on 16 vCPUs (Intel Xeon)."]}